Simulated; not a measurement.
{"formula": "PdPtBi4", "space_group": "P2_1/c", "property": "orbital make-up of the electronic states", "method": {"name": "r²SCAN+rVV10, with Löwdin's projections of the states", "program": "our DFT code", "known_error": "In our tests on 61 crystals, our DFT code and VASP agreed within 0.05 eV on a centre and 1 point on a share nine times in ten, but another choice of orbitals often changes a share by 10 to 60% of itself, and typically moves a centre by 0.1 eV, or by 0.3 for an early metal's d and 0.7 for a metal's p."}, "notes": ["Our DFT code projects the states on free atoms' orbitals, made orthogonal by Löwdin's method, and our own script averages over energy, so counts and shares are approximate.", "A shell's centre is the mean energy of the middle 80% of its filled states, over all its element's atoms, and its marks are the means around their 10% and 90% points. Its count includes its share of the bonds, so a formally empty shell has one too.", "Energies are from the Fermi level, and states are counted down to −12 eV, or −17 for Bi 6s and Bi 6p. A shell may have gaps between its marks, so its centre is a mean and needn't be a level. Weight in a distant band can pull a mark far out, and the centre too.", "Densities of states are of both spins, and are converged to about 5%, except beside narrow peaks and in dips. Those at the Fermi level are averaged over about 0.1 eV, so beside a steep edge they take in its tail.", "The rest of the states lies in shells that aren't named, such as most elements' outer s, or in no orbital, as between the atoms. Most metals' empty p shells aren't projected on, so their neighbours' counts and shares take in part of that weight.", "These states are calculated without spin–orbit coupling, which would split Bi 6p and Pt 5d."], "structure": {"cell": {"a": 6.739, "b": 6.737, "c": 6.735, "beta": 90.58}, "sites": [["Pd", "2a", 0, 0, 0], ["Pt", "2d", 0.5, 0, 0.5], ["Bi", "4e", 0.1301, 0.1315, 0.3717], ["Bi", "4e", 0.3696, 0.6289, 0.3686]], "relaxed_in": "r²SCAN+rVV10", "starting_structure": "a calculated one from the Alexandria database"}, "values": {"filled_shells": {"Pd 4d": {"electrons_per_atom": 9.3, "centre_eV": -3.39, "lower_mark_eV": -4.6, "upper_mark_eV": -2.2}, "Pt 5d": {"electrons_per_atom": 9.0, "centre_eV": -3.5, "lower_mark_eV": -4.8, "upper_mark_eV": -2.1}, "Bi 6s": {"electrons_per_atom": 1.8, "centre_eV": -10.93, "lower_mark_eV": -12.4, "upper_mark_eV": -5.9}, "Bi 6p": {"electrons_per_atom": 3.1, "centre_eV": -2.91, "lower_mark_eV": -6.2, "upper_mark_eV": -0.5}}, "states_at_the_fermi_level_per_eV_per_atom": 0.32, "mean_states_per_eV_per_atom_in_ranges_from_the_fermi_level": {"−1.5 to 0 eV": 0.56, "−0.3 to 0 eV": 0.35, "0 to 0.3 eV": 0.27, "0 to 1.5 eV": 0.39}, "shares_at_the_fermi_level_percent": {"Bi 6p": 73, "Pt 5d": 7, "Bi 6s": 6, "Pd 4d": 6, "the rest": 7}, "states_at_the_fermi_level_per_eV_per_atom_of_its_element": {"Pd 4d": 0.12, "Pt 5d": 0.14, "Bi 6s": 0.031, "Bi 6p": 0.36}}, "ground_state": {"method": "r²SCAN+rVV10", "program": "our DFT code", "energy_above_hull_meV_per_atom": 15, "magnetic_order": "none"}, "notes_on_the_results": {"notes": ["Within 1.5 eV of the Fermi level the density of states, per eV and atom and averaged over about 0.1 eV, is highest (0.88) at −0.45 eV. It stays above half of that from −1.03 to −0.28 eV. Within 1.5 eV of the Fermi level it is lowest (0.25) at +0.10 eV."]}, "run_times": {"this_property": ["Our DFT code, r²SCAN+rVV10 single point with density of states (12 atoms, 6×6×6 k-mesh, 10×10×10 k-mesh for the density of states): 77 s on 16 vCPUs (AMD EPYC)."]}}